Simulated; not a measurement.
{"formula": "Li6Ru2O7", "space_group": "P-1", "property": "refractive index and optical absorption", "method": {"name": "r²SCAN by independent particles, moved to HSE06's gap, without excitons, local fields, phonons or spin–orbit coupling", "program": "dft", "known_error": "We have no test on magnets, and in our tests on 54 other crystals with direct gaps over 1.2 eV, it missed the refractive index measured below the gap by 3% on average."}, "notes": ["The onsets share the error of HSE06's gap. In our one test on a magnet of a 4d or 5d metal HSE06's gap was about 2 eV wider than the measured one, and in 44 magnetic insulators of 3d metals it missed by 0.7 eV on average.", "Coordinates of k are in the reciprocal axes of the conventional cell.", "The remaining notes are on the crystal's structure and ground state.", "r²SCAN can choose the wrong magnetic order, or give one to a crystal that really has none."], "caution": "Some of these results are doubtful; see the notes after them.", "values": {"refractive_index_at_long_wavelengths": 3.02, "electronic_permittivity": 9.39, "refractive_index_at_589_nm": 1.09, "refractive_index_at_589_nm_by_polarisation": {"at 3° from b": 0.41, "nearly perpendicular to the bc plane": 0.74, "at 5° from c": 2.14}, "birefringence_at_long_wavelengths": 1.257, "birefringence_at_589_nm": 1.727, "abbe_number": null, "onset_of_direct_absorption_at_1_per_μm_eV": 0.99, "onset_above_band_gap_eV": 0.11, "onset_of_direct_absorption_at_10_per_μm_eV": 1.16, "direct_absorption_at_589_nm_per_μm": 35, "efficiency_of_an_ideal_solar_cell_0.5_μm_thick_by_direct_absorption_percent": 25.5}, "structure": {"cell": {"a": 5.041, "b": 5.007, "c": 5.873, "alpha": 88.73, "beta": 72.63, "gamma": 79.23}, "sites": [["Li", "2i", 0.2676, 0.576, 0.4379], ["Li", "2i", 0.2852, 0.1307, 0.1728], ["Li", "2i", 0.3074, 0.14, 0.6804], ["Ru", "2i", 0.2349, 0.6326, 0.9357], ["O", "1a", 0, 0, 0], ["O", "2i", 0.0005, 0.5003, 0.2509], ["O", "2i", 0.467, 0.761, 0.6399], ["O", "2i", 0.4947, 0.7277, 0.1193]], "relaxed_in": "r²SCAN", "starting_structure": "a calculated one from the Open Quantum Materials Database"}, "ground_state": {"method": "r²SCAN", "program": "dft", "energy_above_hull_meV_per_atom": 23, "magnetic_order": "ferromagnetic", "kind_of_order_is_decided_in_this_method": false}, "notes_on_the_results": {"notes": ["Every transition is moved up by 0.64 eV, which makes the least direct gap 0.99 eV, as in HSE06. The band gap in HSE06 is 0.88 eV, and without phonons nothing is absorbed between the two.", "The transition across r²SCAN's least direct gap, at the zone-boundary point k = (0, 0.5, −0.5), is weak: its Kane energy 2|p|²/m is 0.06 eV, as a mean over polarisations. No transition at that point up to 3.0 eV higher has a mean Kane energy of 1 eV.", "Some polarisation reaches 1 per μm at 0.99 eV, and at 1.11 eV all of them do, a spread of 0.12 eV. The first polarisation lies nearly perpendicular to the bc plane and the last at 46° from c, 65° apart.", "Up to 8 eV, the mean ε₂, smoothed by 0.1 eV, has peaks of 14 at 1.3 eV, 3.6 at 4.1 eV and 6.3 at 6.6 eV.", "Light of 589 nm lies above the direct gap, so the index there is the real part of a complex one, which we haven't tested and which can change fast with the wavelength. The mean index doesn't rise from 656 nm to 486, where it is 1.99 and 1.51, so it has no Abbe number.", "The mean indices, the absorption, its onsets and the efficiency are from n and k averaged over the three principal polarisations, whose permittivities are the eigenvalues of the complex tensor. The electronic permittivity is the mean of those eigenvalues in the static limit, and so needn't be the mean index squared. At 589 nm the three polarisations have indices of 0.38, 0.76 and 2.14, and coefficients 4πk/λ of 54, 50 and 1.2 per μm. The principal polarisations aren't all linear here, so their indices differ from those of linear ones, which give the birefringence. The onsets that are given for single polarisations are for linear ones, which needn't be these. Where the polarisations differ much, a real film or powder can be far from their mean, depending on its grains' size and orientation. For the first polarisation, ε₁ is negative, and a flat face would reflect 82% of the light, so the coefficient says how fast light dies away inside the crystal, and not how much of a beam is absorbed. For the second polarisation, ε₁ is negative, and a flat face would reflect 65% of the light, so the coefficient says how fast light dies away inside the crystal, and not how much of a beam is absorbed. Strong transitions at lower photon energies push at least one polarisation's ε₁ near or below zero there. Local fields and those transitions' lifetimes would move and weaken that resonance, so the values at this wavelength are only rough.", "Sunlight (AM1.5G) offers 52.1 mA/cm² above the band gap of 0.88 eV, of which a film 500 nm thick on a mirror, with no reflection at its front, absorbs 47.0 by direct transitions. With only the radiative loss of a perfect absorber with that gap, a film's efficiency would be 25.5%. That is as uncertain as the absorption near the edge.", "The shift exceeds the gap that it corrects, so the strength of the absorption near the edge is uncertain. Where that absorption is strong, the index is uncertain too, even at long wavelengths. In a magnet one shift for all transitions is crude, and those within an ion's own shell, which colour many such crystals, are missing.", "HSE06 can hold up moments and open a false gap in a compound of a 4d or 5d metal that is really a metal, as many ruthenates and molybdates are.", "The remaining notes are on the crystal's structure and ground state.", "The magnetic order is undecided, since the lowest states are too close to rank with confidence.", "Without a U, the gap in r²SCAN of a compound with moments on an open d shell can be several times too narrow.", "The ground state leaves out spin–orbit coupling, which is strong on Ru, and can change or remove the moments, and with them the order and any gap."]}, "run_times": {"this_property": ["HSE06 single point with band energies, 3 runs (15 atoms, 48 k-points, spin-polarised): from 49 s to 53 s (both of those: bands at 10 k-points) on 16 vCPUs (Intel Xeon), summing to 2.5 min.", "PBEsol+U single point, 6 runs (15 atoms, 18 k-points, spin-polarised): 8 to 13 s each on 4 vCPUs (Intel Xeon), summing to 57 s.", "PBEsol+U search for the lowest filling of the orbitals (15 atoms, 18 k-points, spin-polarised, light settings): 3.4 min on 4 vCPUs (Intel Xeon).", "r²SCAN single point with independent-particle optics (15 atoms, 700 k-points, 94 bands, k·p interpolation between the k-points, spin-polarised): 64 s on 16 vCPUs (AMD EPYC).", "r²SCAN single point with independent-particle optics (15 atoms, 700 k-points, 1 k-point for the optics, 28 empty bands, spin-polarised): 1.8 min on 16 vCPUs (Intel Xeon).", "Together these used 1.7 vCPU-hours."]}}